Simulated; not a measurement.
{"formula": "Ta5Co4P4", "space_group": "I4/m", "property": "electric field gradients and quadrupole couplings", "method": {"name": "r²SCAN", "program": "dft", "known_error": "In our tests on 74 crystals, none a known magnet or with a U, 83 quadrupole couplings lay typically 10% from the measured ones, but small ones can be far off, and in four salts with nearly degenerate d orbitals Fe's Mössbauer splittings were mostly 1.6 to 3 times too large."}, "notes": ["The gradients are for atoms at rest. Vzz is the tensor's principal value of largest size. A coupling is the size of eQVzz/h, for the isotope's tabulated quadrupole moment Q (Stone, IAEA, INDC(NDS)-0833, 2021). A site's number counts its element's sites in the structure's order.", "Spin–orbit coupling is left out, which can move the gradients at and beside Ta. In our tests it moved some heavy elements' by next to nothing, and Bi's in Bi₂Se₃ by over half.", "The gradients are those of the magnetic state, whose order, uneven filling of the orbitals or slight distortion can give a site a gradient or an asymmetry that the structure's symmetry forbids. Where it makes a site's atoms differ, the largest is given. An NQR line leaves out the hyperfine field of that order, which would split it.", "The remaining notes are on the crystal's structure and ground state.", "r²SCAN puts the magnetic metals Cr, Fe and Co too low in energy beside many of their compounds, so one that has been made can seem unstable, most of all where that element is among its competing phases.", "r²SCAN can give a metal moments that are too large, or that the real one lacks, and can choose the wrong order."], "caution": "Some of these results are doubtful; see the notes after them.", "values": {"sites": {"Ta1": {"Vzz_1e21_V_per_m2": -5.13, "asymmetry": 0.0, "isotope": "181Ta", "quadrupole_coupling_size_MHz": 393, "highest_NQR_line_MHz": 84.3}, "Ta2": {"Vzz_1e21_V_per_m2": -8.98, "asymmetry": 0.84, "isotope": "181Ta", "quadrupole_coupling_size_MHz": 688, "highest_NQR_line_MHz": 136}, "Co": {"Vzz_1e21_V_per_m2": -2.45, "asymmetry": 0.65, "Vzz_axis": "along c", "isotope": "59Co", "quadrupole_coupling_size_MHz": 24.9, "highest_NQR_line_MHz": 5.1}, "P": {"Vzz_1e21_V_per_m2": -1.86, "asymmetry": 0.63}}}, "structure": {"cell": {"a": 9.855, "c": 3.496}, "sites": [["Ta", "2a", 0, 0, 0], ["Ta", "8h", 0.3035, 0.3686, 0], ["Co", "8h", 0.1106, 0.5811, 0], ["P", "8h", 0.0543, 0.2616, 0]], "relaxed_in": "r²SCAN", "starting_structure": "a guess, made by putting other elements into another crystal's structure, and relaxing or resizing it with learned potentials"}, "ground_state": {"method": "r²SCAN", "program": "dft", "energy_above_hull_meV_per_atom": 18, "magnetic_order": "antiferromagnetic"}, "notes_on_the_results": {"notes": ["By Löwdin's projections, Co's d orbitals hold 7.99 electrons, and dxy + dx²−y² − (dxz + dyz)/2 − dz² is −0.06, with z along the axis of Vzz. These counts move charge from anions to cations, so they compare only between sites with like neighbours, and to about 0.03 electron. A positive imbalance makes Vzz more positive, but uneven p orbitals, which aren't counted, often outweigh it.", "At Ta1, Ta2 and P, a coarser mesh of k-points may change the gradient by up to a quarter, or by 0.04 × 10²¹ V/m² where it is small.", "Where the asymmetry is near 1, Vzz's sign and axis say little."]}, "run_times": {"this_property": ["r²SCAN single point with electric field gradients, 2 runs (26 atoms, spin-polarised): 57 s (144 k-points) and 92 s (288 k-points) on 16 vCPUs (AMD EPYC).", "r²SCAN single point (26 atoms, 324 k-points, spin-polarised): 2.3 min on 16 vCPUs (AMD EPYC).", "Together these used 76 vCPU-minutes."]}}